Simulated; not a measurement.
{"formula": "TaI2Br3", "space_group": "Pmmn", "property": "orbital make-up of the electronic states", "method": {"name": "r²SCAN+rVV10, with Löwdin's projections of the states", "program": "our DFT code", "known_error": "In our tests on 61 crystals, our DFT code and VASP agreed within 0.05 eV on a centre and 1 point on a share nine times in ten, but another choice of orbitals often changes a share by 10 to 60% of itself, and typically moves a centre by 0.1 eV, or by 0.3 for an early metal's d and 0.7 for a metal's p."}, "notes": ["Our DFT code projects the states on free atoms' orbitals, made orthogonal by Löwdin's method, and our own script averages over energy, so counts and shares are approximate.", "A shell's centre is the mean energy of the middle 80% of its filled states, over all its element's atoms, and its marks are the means around their 10% and 90% points. Its count includes its share of the bonds, so a formally empty shell has one too.", "Energies are from the valence-band top, and states are counted down to −17 eV. A shell may have gaps between its marks, so its centre is a mean and needn't be a level. Weight in a distant band can pull a mark far out, and the centre too.", "The shares of the highest filled and the lowest empty state are means over any states that are degenerate with them. Those within 0.3 eV can differ, since a flatter band nearby can outweigh that state.", "The rest of the states lies in shells that aren't named, such as most elements' outer s, or in no orbital, as between the atoms. Most metals' empty p shells aren't projected on, so their neighbours' counts and shares take in part of that weight.", "These states are calculated without spin–orbit coupling, which would split Br 4p, I 5p and Ta 5d.", "The remaining notes are on the crystal's structure and ground state.", "In a crystal of molecules, the gap in r²SCAN+rVV10 was typically 35 to 45% narrower than by G₀W₀ in our tests.", "With spin–orbit coupling a gap in r²SCAN+rVV10 is usually too narrow, so it needn't be nearer the real one than the gap without."], "values": {"filled_shells": {"Ta 5d": {"electrons_per_atom": 3.5, "centre_eV": null, "lower_mark_eV": null, "upper_mark_eV": -1.8}, "I 5p": {"electrons_per_atom": 5.1, "centre_eV": -1.45, "lower_mark_eV": -3.1, "upper_mark_eV": -0.3}, "Br 4p": {"electrons_per_atom": 5.3, "centre_eV": -2.03, "lower_mark_eV": -3.7, "upper_mark_eV": -0.5}}, "shares_within_0.3_eV_of_the_valence_band_top_percent": {"I 5p": 65, "Br 4p": 34, "Ta 5d": 1}, "shares_within_0.3_eV_of_the_conduction_band_bottom_percent": {"Ta 5d": 69, "Br 4p": 20, "I 5p": 8, "the rest": 4}, "shares_of_the_highest_filled_state_percent": {"I 5p": 67, "Br 4p": 31, "Ta 5d": 1}, "shares_of_the_lowest_empty_state_percent": {"Ta 5d": 69, "Br 4p": 15, "I 5p": 11, "the rest": 5}}, "structure": {"origin_choice": 2, "cell": {"a": 8.298, "b": 8.399, "c": 6.892}, "sites": [["Ta", "2a", 0.25, 0.25, 0.1602], ["I", "4f", 0.5228, 0.25, 0.3566], ["Br", "2a", 0.25, 0.25, 0.8095], ["Br", "4e", 0.25, 0.5448, 0.1581]], "relaxed_in": "r²SCAN+rVV10", "starting_structure": "a calculated one, made by putting other elements into a structure from the Materials Project or the Crystallography Open Database and relaxing it with the learned potential PET-OMat"}, "ground_state": {"method": "r²SCAN+rVV10", "program": "our DFT code", "energy_above_hull_meV_per_atom": 63, "magnetic_order": "none"}, "notes_on_the_results": {"notes": ["Part of Ta 5d lies far down, among the s bands, which pull its lower mark down to −8.4 eV, and can pull its centre too, which comes out at −2.92 eV, so neither is given as a value."]}, "run_times": {"this_property": ["Our DFT code, r²SCAN+rVV10 single point with density of states (12 atoms, 36 k-points, 392-point k-mesh for the density of states): 16 s on 16 vCPUs (AMD EPYC)."]}}